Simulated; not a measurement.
{"formula": "BiCuIn4Se8", "space_group": "R3m", "property": "band gap", "method": {"name": "HSE06, without phonons or spin–orbit coupling, but for the values that name the coupling", "program": "dft", "known_error": "In our tests on 80 compounds of Cu or Ag, HSE06 missed the measured gap by 0.35 eV on average, and was usually too narrow."}, "notes": ["HSE06's band edges were sought on its k-mesh, at points where the ground state's bands lie at or near their edges, and where its own levels pointed to a narrower gap. So a place that symmetry doesn't fix is usually taken from those bands, and is only rough.", "The change that spin–orbit coupling makes to the gap is from HSE06 made self-consistent with it.", "Coordinates of k are in the reciprocal axes of the conventional cell.", "The remaining notes are on the crystal's structure and ground state.", "r²SCAN+rVV10 puts Cu's and Ag's filled d levels too high, so such a compound's gap is typically 0.6 to 1.1 eV too narrow, and can close."], "caution": "Some of these results are doubtful; see the notes after them.", "values": {"band_gap_eV": 0.14, "gap_type": "indirect", "valence_top_at": "near k = (0.22, 0.24, 1.47)", "conduction_bottom_at": "Γ", "least_direct_gap_eV": 0.61, "least_direct_gap_at": "Γ", "band_gap_with_spin_orbit_eV": 0.1, "least_direct_gap_with_spin_orbit_eV": 0.56}, "structure": {"cell": {"a": 8.031, "c": 19.587}, "sites": [["Bi", "3a", 0, 0, 0], ["Cu", "3a", 0, 0, 0.3696], ["In", "3a", 0, 0, 0.6199], ["In", "9b", 0.1759, 0.8241, 0.8259], ["Se", "3a", 0, 0, 0.243], ["Se", "3a", 0, 0, 0.7543], ["Se", "9b", 0.1695, 0.8305, 0.0824], ["Se", "9b", 0.1732, 0.8268, 0.5702]], "relaxed_in": "r²SCAN+rVV10", "starting_structure": "a calculated one from the Alexandria database"}, "ground_state": {"method": "r²SCAN+rVV10", "program": "dft", "energy_above_hull_meV_per_atom": 32, "band_gap_eV": 0.0, "band_gap_with_spin_orbit_eV": 0.0, "magnetic_order": "none"}, "notes_on_the_results": {"notes": ["In so narrow a gap the coupling may have inverted the bands, which this calculation doesn't check."]}, "run_times": {"this_property": ["HSE06 single point with band energies, 6 runs (14 atoms): from 34 s (16 k-points, bands at 3 k-points) to 1.7 min (50 k-points, bands at 3 k-points) on 16 vCPUs (AMD EPYC), summing to 7.4 min.", "HSE06 single point, 3 runs (14 atoms): from 20 s (16 k-points) to 32 s (50 k-points) on 16 vCPUs (AMD EPYC), summing to 76 s.", "HSE06+SOC single point with band energies, 2 runs (14 atoms, 3×3×3 k-mesh): 7.1 min (bands at 3 k-points) and 16 min (bands at 2 k-points) on 16 vCPUs.", "Together these used 8.5 vCPU-hours."]}}